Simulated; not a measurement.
{"formula": "Fe4CoNi", "space_group": "C2/m", "property": "Bader charges", "method": {"name": "r²SCAN, with Bader's analysis of the density", "program": "our DFT code", "known_error": "In our tests on over 100 crystals, our DFT code's and VASP's mean charges of an element differed by 0.01 e in the median, and by about 0.3 e at most, in perchlorates, where our DFT code's match a calculation with all the electrons."}, "notes": ["A Bader charge is not an oxidation state: in a salt it's usually smaller, and in an alloy it also counts how the atoms share the space.", "Our own script averages the atoms' charges, and gives any maximum of the density on a bond between two like atoms of a non-metal or metalloid to those atoms.", "Electrons between the atoms, as in an electride, count as an atom's unless the density has a maximum there.", "The remaining notes are on the crystal's structure and ground state.", "r²SCAN puts the magnetic metals Cr, Fe and Co too low in energy beside many of their compounds, so one that has been made can seem unstable, most of all where that element is among its competing phases.", "r²SCAN can give a metal moments that are too large, or that the real one lacks, and can choose the wrong order."], "structure": {"cell": {"a": 9.08, "b": 2.877, "c": 5.581, "beta": 107.91}, "sites": [["Fe", "4i", 0.3343, 0, 0.6693], ["Fe", "4i", 0.3354, 0, 0.1658], ["Co", "2a", 0, 0, 0], ["Ni", "2c", 0, 0, 0.5]], "relaxed_in": "r²SCAN", "starting_structure": "a calculated one from the Alexandria database"}, "values": {"mean_charges_e": {"Fe": 0.16, "Co": -0.23, "Ni": -0.41}, "mean_basin_volumes_Å3": {"Fe": 11.3, "Co": 11.9, "Ni": 12.3}}, "ground_state": {"method": "r²SCAN", "program": "our DFT code", "energy_above_hull_meV_per_atom": 29, "magnetic_order": "ferromagnetic"}, "run_times": {"this_property": ["Our DFT code, r²SCAN single point with Bader charges (6 atoms, 1,152 k-points, spin-polarised): 38 s on 16 vCPUs (AMD EPYC)."]}}